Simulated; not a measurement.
{"material": "amorphous Si₉₅Al₅ oxynitride with 24% N", "nominal_atomic_percent": {"Al": 1.81, "N": 15.32, "O": 48.5, "Si": 34.38}, "how_its_cells_were_made": "The learned potential PET-MAD-S 1.6 cooled 6 melts of about 103 atoms (starting temperature 3900 to 4500 K) at 87 to 99 K/ps, with its pressure corrected to DFT's, to 45% of their starting temperature, and then to 300 K in a few ps. VASP, in r²SCAN+rVV10 without spin, then relaxed each glass's atoms and volume at 0 K. Springs kept the hot anions from pairing. So fast a quench leaves more disorder than a real glass has, and the composition may really crystallise or unmix.", "cell": "Number 6 of 6. One cell's values scatter about the glass's.", "atoms_in_the_cell": {"Al": 2, "N": 16, "O": 51, "Si": 36}, "structure": {"method": "A learned potential's quench, last relaxed in r²SCAN+rVV10 by our DFT code.", "cubic_cell_side_angstrom": 10.989, "positions_angstrom": {"Al": [[0.5, 4.47, 4.57], [7.17, 7.96, 6.02]], "N": [[1.84, 5.22, 0.29], [0.06, 3.43, 9.85], [10.66, 3.06, 5.5], [1.91, 1.48, 9.46], [6.83, 5.35, 2.25], [5.76, 3.57, 8.28], [6.72, 4.96, 10.45], [8.3, 3.14, 9.33], [7.9, 3.29, 6.44], [4.47, 5.32, 1.23], [7.12, 2.77, 1.11], [9.84, 5.78, 5.23], [3.37, 8.07, 7.47], [5.72, 6.78, 8.5], [0.37, 4.59, 2.68], [10.39, 1.85, 7.99]], "O": [[4.76, 1.36, 1.91], [3.7, 0.32, 10.84], [7.02, 9.96, 3.25], [0.37, 9.58, 3.51], [7.34, 9.65, 5.8], [9.99, 8.54, 5.61], [1.62, 1.17, 6.75], [3.93, 5.6, 6.86], [0.59, 7.35, 1.87], [10.14, 9.51, 1.12], [5.53, 0.41, 4.65], [4.88, 5.62, 4.0], [8.35, 7.2, 7.03], [4.18, 8.58, 9.99], [4.25, 9.67, 3.29], [1.68, 5.04, 5.7], [4.15, 1.24, 7.92], [7.79, 1.14, 4.91], [6.17, 7.36, 0.13], [1.6, 8.12, 9.62], [2.55, 5.98, 2.89], [7.15, 1.03, 8.14], [8.82, 3.57, 3.11], [1.36, 9.18, 5.88], [3.06, 1.03, 3.86], [2.51, 10.17, 8.15], [9.84, 4.61, 7.6], [5.47, 2.41, 6.03], [2.18, 1.73, 1.42], [3.13, 3.33, 7.16], [5.77, 7.72, 2.7], [1.7, 5.1, 8.45], [3.59, 3.07, 10.8], [6.45, 9.42, 9.13], [10.17, 8.89, 9.59], [9.28, 4.27, 0.58], [7.48, 6.8, 4.45], [5.6, 9.91, 1.09], [10.74, 0.49, 10.46], [5.5, 7.56, 5.91], [10.6, 0.2, 5.58], [6.12, 0.82, 10.43], [0.0, 7.28, 7.62], [4.1, 5.23, 9.63], [3.48, 3.49, 3.02], [3.66, 10.3, 5.79], [9.38, 8.13, 3.27], [9.25, 5.96, 2.43], [8.39, 10.62, 10.24], [6.46, 3.23, 3.88], [10.79, 6.21, 9.94]], "Si": [[9.41, 4.09, 6.1], [9.86, 10.12, 10.62], [2.52, 4.83, 7.05], [5.66, 5.09, 9.13], [9.06, 6.65, 3.83], [10.65, 8.62, 2.37], [6.9, 2.49, 5.24], [0.25, 1.71, 9.5], [6.08, 5.82, 0.78], [2.96, 8.67, 9.0], [9.85, 7.16, 6.49], [7.83, 3.68, 10.92], [1.28, 5.82, 1.88], [7.27, 2.71, 8.06], [7.04, 10.95, 9.42], [6.21, 6.36, 3.44], [5.68, 9.31, 2.58], [0.03, 9.7, 5.11], [5.74, 8.04, 9.71], [2.72, 9.35, 6.62], [7.24, 3.6, 2.5], [2.57, 0.92, 8.03], [4.07, 10.86, 4.35], [3.47, 4.69, 0.02], [3.37, 1.95, 2.55], [4.67, 6.99, 7.15], [7.01, 10.73, 4.69], [5.13, 0.4, 0.63], [2.8, 1.66, 10.89], [0.03, 1.6, 6.39], [9.83, 3.39, 8.67], [3.89, 5.07, 2.83], [0.1, 7.62, 9.2], [0.86, 4.94, 9.87], [9.75, 4.45, 2.11], [4.61, 2.71, 7.35]]}}, "density": {"method": "The volume that VASP's r²SCAN+rVV10 gave after the learned potential's quench.", "known_error": "It was 4% from the measured density (root mean square) in 45 oxide glasses and dense films.", "g_per_cm3": 2.63}, "thermal_conductivity": {"method": "Calculated by the harmonic theory of Allen and Feldman, in r²SCAN+rVV10 without spin, by our plane-wave PAW DFT code. That relaxed the cell's atoms again at its volume, to 0.003 eV/Å, and found its force constants by perturbation theory, at 500 eV and Γ. They were interpolated to 4×4×4 wavevectors, with the long-ranged forces of the Born charges. A mode's diffusivity sums its couplings to the others by the heat flux, and we gave that sum's delta function a Gaussian's standard deviation of 1.6 meV, which is four spacings of the lower half of the modes. The modes have Bose–Einstein statistics, and the structure is frozen at every temperature. Anharmonicity, the long free paths of sound waves, any electrons' heat and a film's interfaces are left out.", "known_error": "It usually reads low, and it failed its check on films. For about 55 bulk oxide glasses at room temperature, it gave a median 0.8 of the measured value, and 0.65 to 1.1 for eight in ten. About a quarter of those were measured as diffusivities, which we multiplied by our own heat capacities. For 19 oxide and nitride films the median was 0.8 too, but that range was 0.5 to 1.6, and it predicted the changes between one laboratory's films no better than assuming none. In–Zn and In–Ga–Zn oxides read 0.45 to 0.75, and no oxide of Hf or Zr could be checked. Other temperatures are nearly unchecked, and the cold values can be much lower still, as Si₃N₄'s was at 100 K.", "at_300_k_w_per_m_k": 1.06, "along_x_y_and_z_at_300_k_w_per_m_k": [1.03, 1.12, 1.01], "by_temperature_w_per_m_k": {"100 K": 0.46, "150 K": 0.685, "200 K": 0.847, "250 K": 0.966, "300 K": 1.06, "400 K": 1.18, "500 K": 1.26, "600 K": 1.31}}, "dielectric_response": {"method": "Perturbation theory in r²SCAN+rVV10 by our DFT code, on a shifted 2×2×2 mesh, with the ions' part from the harmonic modes at Γ. One soft mode can dominate that part in a cell.", "known_error": "These weren't themselves checked against measurements. In 356 oxide cells both constants were a median 2% above those of a method in VASP, whose static constant erred by about 25% against measured oxides. That one was 1.6 to 1.8 times too high for five of nine films with much La or Zr, and only 0.4 to 0.6 of the four highest measured constants, those of Nb₂O₅, SrTa₂O₆, LaLuO₃ and a bismuth borate.", "electronic_dielectric_constant": 2.69, "static_dielectric_constant": 5.37, "mean_born_charges_e": {"Al": 2.74, "N": -2.09, "O": -1.74, "Si": 3.23}}, "run_times": ["r²SCAN+rVV10 relaxation, perturbation theory with a field and Allen–Feldman sums in our DFT code (105 atoms): 415 s on 16 vCPUs (AMD EPYC)."]}